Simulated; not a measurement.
{"formula": "C10H16CaCuO10", "space_group": "P-1", "property": "Bader charges", "method": {"name": "r²SCAN+rVV10, with Bader's analysis of the density", "program": "our DFT code", "known_error": "In our tests on over 100 crystals, our DFT code's and VASP's mean charges of an element differed by 0.01 e in the median, and by about 0.3 e at most, in perchlorates, where our DFT code's match a calculation with all the electrons."}, "notes": ["Sites are numbered by element in the order of the structure's list, and are given only where an element's atoms differ by 0.05 e or more.", "A Bader charge is not an oxidation state: in a salt it's usually smaller, and in an alloy it also counts how the atoms share the space.", "Our own script averages the atoms' charges, and gives any maximum of the density on a bond between two like atoms of a non-metal or metalloid to those atoms.", "The remaining notes are on the crystal's structure and ground state.", "r²SCAN binds monovalent Cu in oxides too weakly against divalent Cu and the metal, by about 0.1 eV for each Cu atom in our test against measurement. So it makes Cu₂O unstable against CuO and Cu, though the real one is stable.", "Without a U, the gap in r²SCAN+rVV10 of a compound with moments on an open d shell can be several times too narrow.", "r²SCAN+rVV10 can choose the wrong magnetic order, or give one to a crystal that really has none."], "caution": "The crystal's structure or ground state is in some doubt; see the notes after the results.", "structure": {"cell": {"a": 8.713, "b": 9.526, "c": 9.571, "alpha": 79.26, "beta": 67.62, "gamma": 74.51}, "sites": [["Ca", "2i", -0.0031, 0.2461, 0.2441], ["Cu", "2i", 0.1818, 0.1179, 0.7903], ["H", "2i", 0.1388, 0.8889, 0.4194], ["H", "2i", 0.1504, 0.9732, 0.5364], ["H", "2i", 0.1562, 0.5048, 0.0401], ["H", "2i", 0.1645, 0.3811, 0.953], ["H", "2i", 0.2414, 0.5247, 0.3698], ["H", "2i", 0.1815, 0.7025, 0.2021], ["H", "2i", 0.4254, 0.3996, 0.2717], ["H", "2i", 0.4367, 0.5117, 0.3933], ["H", "2i", 0.3792, 0.6154, 0.0767], ["H", "2i", 0.3724, 0.737, 0.1993], ["H", "2i", 0.4586, 0.1497, 0.6197], ["H", "2i", 0.4828, 0.9542, 0.8207], ["H", "2i", 0.4512, 0.1269, 0.023], ["H", "2i", 0.4467, 0.238, 0.1515], ["H", "2i", 0.4564, 0.8315, 0.5805], ["H", "2i", 0.4325, 0.7093, 0.4779], ["C", "2i", 0.2036, 0.2433, 0.491], ["C", "2i", 0.217, 0.4063, 0.659], ["C", "2i", 0.2131, 0.8146, 0.9073], ["C", "2i", 0.2071, 0.9866, 0.08], ["C", "2i", 0.3146, 0.3338, 0.5103], ["C", "2i", 0.3566, 0.4497, 0.378], ["C", "2i", 0.3004, 0.8432, 0.0076], ["C", "2i", 0.3087, 0.7166, 0.129], ["C", "2i", 0.4799, 0.2293, 0.5196], ["C", "2i", 0.482, 0.8603, 0.9059], ["O", "2i", 0.1446, 0.8768, 0.5202], ["O", "2i", 0.1601, 0.4007, 0.0514], ["O", "2i", 0.1644, 0.2685, 0.3763], ["O", "2i", 0.1757, 0.6946, 0.9214], ["O", "2i", 0.1718, 0.1037, -0.0039], ["O", "2i", 0.1696, 0.3227, 0.7827], ["O", "2i", 0.1592, 0.1398, 0.5951], ["O", "2i", 0.1881, 0.5406, 0.6572], ["O", "2i", 0.1819, 0.9144, 0.8047], ["O", "2i", 0.1707, 0.9926, 0.2176]], "relaxed_in": "r²SCAN+rVV10", "starting_structure": "a measured one from the Crystallography Open Database"}, "values": {"mean_charges_e": {"Ca": 1.69, "Cu": 1.21, "H": 0.18, "C": 0.68, "O": -1.25}, "charges_of_unlike_sites_e": {"H1": 0.63, "H2": 0.63, "H3": 0.63, "H4": 0.63, "H5": 0.03, "H6": 0.02, "H7": 0.01, "H8": 0.02, "H9": 0.03, "H10": 0.03, "H11": -0.01, "H12": 0.01, "H13": 0.04, "H14": 0.06, "H15": 0.04, "H16": 0.06, "C1": 1.71, "C2": 1.71, "C3": 1.68, "C4": 1.68, "C5": 0.03, "C6": 0.02, "C7": 0.03, "C8": 0.01, "C9": -0.02, "C10": -0.02, "O1": -1.25, "O2": -1.26, "O3": -1.28, "O4": -1.26, "O5": -1.24, "O6": -1.22, "O7": -1.23, "O8": -1.28, "O9": -1.24, "O10": -1.27}, "mean_basin_volumes_Å3": {"Ca": 11.8, "Cu": 11.7, "H": 5.6, "C": 6.9, "O": 16.1}}, "ground_state": {"method": "r²SCAN+rVV10", "program": "our DFT code", "energy_above_hull_meV_per_atom": 120, "magnetic_order": "ferromagnetic", "kind_of_order_is_decided_in_this_method": false}, "notes_on_the_results": {"notes": ["The basins leave out 3% of the cell, where the density is under 0.001 electrons per bohr³.", "The remaining notes are on the crystal's structure and ground state.", "The crystal's relaxation moved far from the starting structure.", "Its volume ends 6% smaller than in the measured structure from which it began. The calculation leaves out thermal and zero-point expansion.", "The magnetic order is undecided, since the lowest states are too close to rank with confidence."]}, "run_times": {"this_property": ["Our DFT code, r²SCAN+rVV10 single point with Bader charges (76 atoms, 75 k-points, spin-polarised): 2.8 min on 16 vCPUs (AMD EPYC)."]}}